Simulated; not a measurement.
{"formula": "Ba3(VO)2(PO4)4", "space_group": "P-1", "property": "band gap under pressure", "method": {"name": "r²SCAN, from cells of slightly less and more volume with the shape and atoms relaxed, at 0 K", "program": "dft", "known_error": "In our tests of r²SCAN on nine mostly stiff crystals without moments, the gap's dE/d ln V was on average 1.0 eV from the measured one and its dE/dP 7 meV per GPa, though a soft crystal's error per GPa can be many times that."}, "notes": ["The remaining notes are on the crystal's structure and ground state.", "The gap in r²SCAN is typically 20 to 30% too narrow, by our tests."], "structure": {"cell": {"a": 4.747, "b": 8.826, "c": 9.494, "alpha": 89.07, "beta": 77.82, "gamma": 79.05}, "sites": [["Ba", "1a", 0, 0, 0], ["Ba", "2i", 0.421, 0.7863, 0.412], ["V", "2i", 0.2522, 0.5998, 0.7682], ["P", "2i", 0.1906, 0.6288, 0.1348], ["P", "2i", 0.2879, 0.1492, 0.2873], ["O", "2i", -0.0031, 0.7548, 0.2378], ["O", "2i", 0.0055, 0.2041, 0.2263], ["O", "2i", 0.0543, 0.4826, 0.1317], ["O", "2i", 0.2042, 0.1006, 0.4431], ["O", "2i", 0.2399, 0.5433, 0.6098], ["O", "2i", 0.2689, 0.6865, 0.9831], ["O", "2i", 0.4417, 0.2886, 0.2932], ["O", "2i", 0.4748, 0.575, 0.1959], ["O", "2i", 0.4717, 0.0162, 0.1895]], "relaxed_in": "r²SCAN", "starting_structure": "a guess, made by putting other elements into another crystal's structure, and relaxing or resizing it with learned potentials"}, "values": {"gap_slope_with_pressure_meV_per_GPa": 27.6, "gap_slope_with_log_volume_eV": -1.54, "least_direct_gap_slope_with_log_volume_eV": -1.5, "hydrostatic_bulk_modulus_GPa": 55.8}, "ground_state": {"method": "r²SCAN", "program": "dft", "energy_above_hull_meV_per_atom": 0, "band_gap_eV": 1.99, "magnetic_order": "none"}, "notes_on_the_results": {"notes": ["With 2% less and more volume (steps of 0.02 in ln V), and the shape and atoms relaxed, the pressure changes by +1.16 and −1.07 GPa, which is a bulk modulus of 55.8 GPa. Each 1% of volume changes a by 0.30%, b by 0.43% and c by 0.29%, and the angles too.", "The r²SCAN gap changes by +30 meV when squeezed and by −31 meV when stretched, so dE/d ln V is −1.54 eV and dE/dP is 27.6 meV per GPa.", "The least direct gap changes by +29 meV when squeezed and by −31 meV when stretched, so its dE/d ln V is −1.50 eV and its dE/dP is 26.8 meV per GPa."]}, "run_times": {"this_property": ["r²SCAN relaxation in a fixed cell, 11 runs (27 atoms, 126 k-points): from 22 s (3 steps) to 73 s (7 steps) on 16 vCPUs (AMD EPYC), summing to 9.3 min.", "r²SCAN single point with band energies, 3 runs (27 atoms, 36 k-points, bands at 90 k-points): 13 to 20 s each on 16 vCPUs (AMD EPYC), summing to 52 s.", "Together these used 2.7 vCPU-hours."]}}